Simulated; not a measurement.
{"subject": "A step of wet etching: the Si–Si bond of SiH₃–SiH₃, attacked in water by water, with 6 further water molecules", "context": "The cluster is a free molecule that stands for one site of silicon, with no lattice to hold it. The etchant is met in rinses and every aqueous bath. Clusters and etchants are crossed systematically, so this needn't be a workable etch, and one step's rate isn't a film's etch rate.", "cluster_smiles": "[SiH3:1][SiH3:2]", "etchant_smiles": "[OH2:3]", "numbered_atoms": "1 is the centre, 2 leaves it, and 3 or an atom like it attacks. Protons on N, O, S and halogens are free to move, so the names are of the starting forms.", "total_charge": 0, "method": {"search": "A learned potential (OrbMol-v2), with a correction for the solvent that we fitted to DFT, searched at random for the complexes, intermediates and saddles, with protons passing directly or by way of the other molecules. It kept only paths on which the named etchant breaks the named bond, though a water may bind the centre too, and which leave the cluster's other bonds whole. So an attack by another of the molecules, on another bond or on a capping group may be faster. Most of that search ran on a quicker network that we taught to copy the potential, which then refined the lowest. All structures are closed shells, so no path by way of radicals, or of the solid's own electrons and holes, was searched.", "structures_and_vibrations": "B3LYP-D4 in PySCF, in a C-PCM continuum of water with SMD's radii (but at least 2 Å for metals), then converged the lowest candidates, followed each saddle downhill to both its ends by relaxations in short steps, and gave the vibrations, by differences of its forces. Its basis is def2-SVP on H to F, and def2-TZVP on heavier atoms without the main groups' f functions, with diffuse functions on N, chalcogens and halogens. Every structure, vibration and energy here is from DFT or beyond. ", "energies": "Final energies are single points by PySCF, in the def2-TZVPD basis with density fitting, in SMD's continuum of water at 25 °C, with SMD18's radii for Br and I and at least 2 Å for each metal. Elements past Kr have def2's scalar-relativistic core potentials, and there is no other relativity, no spin–orbit coupling and no counterpoise correction. The second continuum is C-PCM, with 1.2 times the van der Waals radii (1.32 Å for H, and at least 2.4 Å for metals) and no surface tensions. The values in a vacuum are on the same structures. There most ions with two or more negative charges don't bind their last electrons, which only the basis holds in. CCSD(T) is a composite estimate of its basis limit in a vacuum, with ωB97M-V's solvation energy added: Hartree–Fock in quadruple zeta, MP2's correlation extrapolated from triple and quadruple zeta (both by PySCF), and Psi4's DLPNO-CCSD(T) less its local MP2 in triple zeta, with its normal cut-offs, but for a tight one on pairs and looser ones on triples. The bases are jun-cc-pV(n+d)Z for H, B to F and Al to Cl, cc-pwCVnZ for the d block, and aug-cc-pwCVnZ less its highest diffuse shell for the heavier p block, with core potentials from Cu on. The d block's outer cores and the heavier p block's d shells are correlated, and other cores are frozen. On 14 small reactions of ours, the local approximation was 0.014 eV (0.6% of their mean size) from canonical CCSD(T) on average, and at most 0.04 eV (3%), and bound every complex a little too weakly.", "charges_and_bond_orders": "Charges, Wiberg's bond orders (both in intrinsic atomic orbitals) and frontier levels are ωB97M-V's in SMD. Atoms are numbered by their lines in that point's own structure, and angles are in degrees.", "free_energies": "A free energy adds to each method's energy the zero-point and thermal terms of a rigid rotor and harmonic oscillator, with Grimme's free-rotor entropy for soft modes, at 1 mol/L. Each state is the lowest arrangement that was found for it, with no symmetry number or entropy of conformers, so values are for one bond. Changes of conformer and of hydrogen bonds, the moves of protons away from an intermediate's centre or within the reactants' and products' complexes, and a metal's uptake of water are all taken to be fast.", "barriers_and_rates": "The barrier is the largest rise in free energy along the path, from the separate reactants, their complex, or any intermediate that is reached before that rise's top. B3LYP-D4, with estimated thermal terms, judges which minima off the path are so reached. But where such a minimum seemed deep enough to raise the barrier, and its way in lay within about 30 kJ/mol of that top, ωB97M-V at 25 °C settles it for all methods. Every method's barrier is along the path that is lowest by ωB97M-V, which needn't be its own lowest. Rates are Eyring's, with no tunnelling or recrossing. The continuum is that of pure water at 25 °C at every temperature, which is a rough stand-in for a hot or concentrated bath, and its own entropy is counted in the energy. Bringing molecules together costs a gas's entropy here, so a barrier from the separate reactants probably grows too fast with temperature, by roughly 15 kJ/mol in 100 K, and these rates give no reliable activation energy."}, "known_errors": "These calculations missed their check against measurements, in every method. On 31 measured rates of molecules in water, ωB97M-V's barriers are 13 kJ/mol (17%) off on average, which is over a hundredfold in rate. It orders 49 of 53 clearly different pairs of molecules' rates rightly, but its differences are about as far off as the measured ones are large. Against 19 etch rates of Si, Ge and their compounds, each taken as one site's barrier, it's 27 kJ/mol (30%) off, and orders only 16 of 21 clear pairs rightly, so it doesn't predict selectivities. Its 22 activation energies are 30 kJ/mol (51%) too low on average. No molecule tested an oxidation, fluoride's attack on Si, or any bond of Si or Ge but Si–O, and nothing tested HfO₂, ZrO₂, a low-k film or any III–V compound but AlN. For Si–Si and Si–H bonds, ωB97M-V's barriers are 4 kJ/mol (5%) off on average against five etch rates of silicon, in baths with no oxidant. In our own tests, three new searches in place of the one, with an earlier and less thorough way of following them up, moved 102 barriers by 4 kJ/mol (6%) on average, 13 of them by over 10, and by at most 26. Converging and vibrating the structures again in a triple-zeta basis on every atom moved 21 smaller cases' barriers by 1.2 kJ/mol (1.4%) on average, and by at most 4. The forces leave out the grid's response. Adding it, on a finer grid, moved 34 structures' free energies by 0.3 kJ/mol on average (0.4% of a typical barrier), and by at most 3.", "separate_reactants": {"about": "The zero of every level is the cluster alone at 1 mol/L, and the etchant together with its waters at 7.9 mol/L, which is pure water's 55.3 shared among such clusters, each in the continuum.", "cluster": {"centre": "Si1", "centre's_charge": 0.39, "centre's_neighbours": [{"atoms": "Si1–Si2", "group": "SiH₃, which leaves", "length_ang": 2.348, "bond_order": 1.01, "charge": 0.39}, {"atoms": "Si1–H3", "group": "H", "length_ang": 1.487, "bond_order": 0.96, "charge": -0.13, "angle_from_the_leaving_atom": 110}, {"atoms": "Si1–H4", "group": "H", "length_ang": 1.487, "bond_order": 0.96, "charge": -0.13, "angle_from_the_leaving_atom": 110}, {"atoms": "Si1–H5", "group": "H", "length_ang": 1.487, "bond_order": 0.96, "charge": -0.13, "angle_from_the_leaving_atom": 110}], "highest_filled_eV": -10.248, "lowest_empty_eV": 1.155}, "etchant_with_its_waters": {"molecules": "7 H₂O", "highest_filled_eV": -11.264}}, "mechanism": "associative: the centre takes a new group, and the bond breaks afterwards", "lowest_path_found": [{"point": "the reactants' complex", "molecules": "Si₂H₆ + 7 H₂O", "free_energy_at_25_C_kJ_per_mol": {"ωB97M-V": 24.4, "PBE0-D3(BJ)": 23.0, "r²SCAN-D4": 25.0, "LC-ωPBE-D3(BJ)": 21.3, "CCSD(T)": 26.5, "ωB97M-V in C-PCM": 29.7}, "energy_without_thermal_terms_by_ωB97M-V_kJ_per_mol": -14.9, "centre": "Si1", "centre's_charge": 0.38, "centre's_neighbours": [{"atoms": "Si1–Si2", "group": "SiH₃, which leaves", "length_ang": 2.348, "bond_order": 1.01, "charge": 0.38}, {"atoms": "Si1–H10", "group": "H", "length_ang": 1.48, "bond_order": 0.96, "charge": -0.13, "angle_from_the_leaving_atom": 111}, {"atoms": "Si1–H11", "group": "H", "length_ang": 1.488, "bond_order": 0.96, "charge": -0.13, "angle_from_the_leaving_atom": 110}, {"atoms": "Si1–H12", "group": "H", "length_ang": 1.487, "bond_order": 0.96, "charge": -0.13, "angle_from_the_leaving_atom": 110}]}, {"point": "saddle 1", "what": "Between the two ends of its descents, Si1–O6 forms, H16 moves from O8 to O3 and H26 moves from O6 to O8.", "unstable_mode_per_cm": "118i", "that_mode_mostly_changes": ["Si1–O6"], "free_energy_at_25_C_kJ_per_mol": {"ωB97M-V": 114.0, "PBE0-D3(BJ)": 100.2, "r²SCAN-D4": 95.8, "LC-ωPBE-D3(BJ)": 108.1, "CCSD(T)": 129.3, "ωB97M-V in C-PCM": 117.6}, "energy_without_thermal_terms_by_ωB97M-V_kJ_per_mol": 67.4, "centre": "Si1", "centre's_charge": 0.46, "centre's_neighbours": [{"atoms": "Si1–Si2", "group": "SiH₃, which leaves", "length_ang": 2.346, "bond_order": 0.99, "charge": 0.36}, {"atoms": "Si1–O6", "group": "OH", "length_ang": 2.239, "bond_order": 0.2, "charge": -0.87, "hydrogen_bonds_accepted": 2, "angle_from_the_leaving_atom": 86}, {"atoms": "Si1–H10", "group": "H", "length_ang": 1.485, "bond_order": 0.93, "charge": -0.16, "angle_from_the_leaving_atom": 119}, {"atoms": "Si1–H11", "group": "H", "length_ang": 1.487, "bond_order": 0.94, "charge": -0.16, "angle_from_the_leaving_atom": 118}, {"atoms": "Si1–H12", "group": "H", "length_ang": 1.537, "bond_order": 0.84, "charge": -0.24, "angle_from_the_leaving_atom": 97}], "other_changing_bonds": [{"atoms": "O3–H16", "length_ang": 1.059, "bond_order": 0.59}, {"atoms": "O6–H26", "length_ang": 1.486, "bond_order": 0.23}, {"atoms": "O8–H16", "length_ang": 1.444, "bond_order": 0.24}, {"atoms": "O8–H26", "length_ang": 1.046, "bond_order": 0.63}]}, {"point": "intermediate 1", "what": "an adduct", "molecules": "Si₂H₇O⁻ + H₃O⁺ + 5 H₂O", "free_energy_at_25_C_kJ_per_mol": {"ωB97M-V": 107.4, "PBE0-D3(BJ)": 95.4, "r²SCAN-D4": 92.2, "LC-ωPBE-D3(BJ)": 103.3, "CCSD(T)": 121.6, "ωB97M-V in C-PCM": 111.0}, "energy_without_thermal_terms_by_ωB97M-V_kJ_per_mol": 59.9, "centre": "Si1", "centre's_charge": 0.52, "centre's_neighbours": [{"atoms": "Si1–Si2", "group": "SiH₃, which leaves", "length_ang": 2.352, "bond_order": 0.97, "charge": 0.32}, {"atoms": "Si1–O6", "group": "OH", "length_ang": 1.97, "bond_order": 0.32, "charge": -0.87, "hydrogen_bonds_accepted": 2, "angle_from_the_leaving_atom": 93}, {"atoms": "Si1–H10", "group": "H", "length_ang": 1.493, "bond_order": 0.91, "charge": -0.18, "angle_from_the_leaving_atom": 120}, {"atoms": "Si1–H11", "group": "H", "length_ang": 1.497, "bond_order": 0.91, "charge": -0.18, "angle_from_the_leaving_atom": 119}, {"atoms": "Si1–H12", "group": "H", "length_ang": 1.574, "bond_order": 0.78, "charge": -0.29, "angle_from_the_leaving_atom": 89}]}, {"point": "saddle 2", "what": "Between the two ends of its descents, Si1–Si2 breaks.", "unstable_mode_per_cm": "50i", "that_mode_mostly_changes": ["Si1–Si2"], "free_energy_at_25_C_kJ_per_mol": {"ωB97M-V": 120.1, "PBE0-D3(BJ)": 115.3, "r²SCAN-D4": 113.6, "LC-ωPBE-D3(BJ)": 130.4, "CCSD(T)": 136.1, "ωB97M-V in C-PCM": 128.2}, "energy_without_thermal_terms_by_ωB97M-V_kJ_per_mol": 72.7, "centre": "Si1", "centre's_charge": 0.87, "centre's_neighbours": [{"atoms": "Si1–Si2", "group": "SiH₃, which leaves", "length_ang": 3.042, "bond_order": 0.33, "charge": -0.18}, {"atoms": "Si1–O9", "group": "OH", "length_ang": 1.733, "bond_order": 0.58, "charge": -0.88, "hydrogen_bonds_accepted": 2, "angle_from_the_leaving_atom": 174}, {"atoms": "Si1–H10", "group": "H", "length_ang": 1.476, "bond_order": 0.91, "charge": -0.17, "angle_from_the_leaving_atom": 81}, {"atoms": "Si1–H11", "group": "H", "length_ang": 1.48, "bond_order": 0.9, "charge": -0.16, "angle_from_the_leaving_atom": 70}, {"atoms": "Si1–H12", "group": "H", "length_ang": 1.469, "bond_order": 0.92, "charge": -0.17, "angle_from_the_leaving_atom": 84}]}, {"point": "intermediate 2", "what": "an intermediate with the bond broken and a new group on the centre", "molecules": "SiH₄O + SiH₃⁻ + H₃O⁺ + 5 H₂O", "free_energy_at_25_C_kJ_per_mol": {"ωB97M-V": 103.5, "PBE0-D3(BJ)": 97.2, "r²SCAN-D4": 92.7, "LC-ωPBE-D3(BJ)": 115.4, "CCSD(T)": 117.1, "ωB97M-V in C-PCM": 109.6}, "energy_without_thermal_terms_by_ωB97M-V_kJ_per_mol": 66.1, "centre": "Si1", "centre's_charge": 1.0, "centre's_neighbours": [{"atoms": "Si1–Si2", "group": "SiH₃, which leaves", "length_ang": 4.188, "bond_order": 0, "charge": -0.21}, {"atoms": "Si1–O9", "group": "OH", "length_ang": 1.664, "bond_order": 0.74, "charge": -0.89, "hydrogen_bonds_accepted": 2, "angle_from_the_leaving_atom": 43}, {"atoms": "Si1–H10", "group": "H", "length_ang": 1.481, "bond_order": 0.94, "charge": -0.16, "angle_from_the_leaving_atom": 150}, {"atoms": "Si1–H11", "group": "H", "length_ang": 1.484, "bond_order": 0.91, "charge": -0.18, "angle_from_the_leaving_atom": 85}, {"atoms": "Si1–H12", "group": "H", "length_ang": 1.485, "bond_order": 0.91, "charge": -0.18, "angle_from_the_leaving_atom": 89}]}, {"point": "saddle 3", "what": "Between the two ends of its descents, H28 moves from O9 to Si2.", "unstable_mode_per_cm": "183i", "that_mode_mostly_changes": ["Si2–H28", "O9–H28"], "free_energy_at_25_C_kJ_per_mol": {"ωB97M-V": 103.6, "PBE0-D3(BJ)": 94.9, "r²SCAN-D4": 88.1, "LC-ωPBE-D3(BJ)": 113.5, "CCSD(T)": 117.7, "ωB97M-V in C-PCM": 109.2}, "energy_without_thermal_terms_by_ωB97M-V_kJ_per_mol": 69.7, "centre": "Si1", "centre's_charge": 1.01, "centre's_neighbours": [{"atoms": "Si1–Si2", "group": "SiH₃, which leaves", "length_ang": 4.149, "bond_order": 0, "charge": -0.13}, {"atoms": "Si1–O9", "group": "OH", "length_ang": 1.656, "bond_order": 0.76, "charge": -0.91, "hydrogen_bonds_accepted": 2, "angle_from_the_leaving_atom": 42}, {"atoms": "Si1–H10", "group": "H", "length_ang": 1.485, "bond_order": 0.91, "charge": -0.18, "angle_from_the_leaving_atom": 125}, {"atoms": "Si1–H11", "group": "H", "length_ang": 1.485, "bond_order": 0.92, "charge": -0.18, "angle_from_the_leaving_atom": 68}, {"atoms": "Si1–H12", "group": "H", "length_ang": 1.485, "bond_order": 0.91, "charge": -0.18, "angle_from_the_leaving_atom": 124}], "other_changing_bonds": [{"atoms": "Si2–H28", "length_ang": 1.995, "bond_order": 0.38}, {"atoms": "O9–H28", "length_ang": 1.114, "bond_order": 0.52}]}, {"point": "the products' complex", "molecules": "SiH₄O + SiH₄ + 6 H₂O", "free_energy_at_25_C_kJ_per_mol": {"ωB97M-V": -54.7, "PBE0-D3(BJ)": -37.7, "r²SCAN-D4": -47.4, "LC-ωPBE-D3(BJ)": -46.1, "CCSD(T)": -48.5, "ωB97M-V in C-PCM": -56.7}, "energy_without_thermal_terms_by_ωB97M-V_kJ_per_mol": -85.5, "centre": "Si1", "centre's_charge": 1.02, "centre's_neighbours": [{"atoms": "Si1–Si2", "group": "SiH₄, which leaves", "length_ang": 4.044, "bond_order": 0, "charge": 0.57}, {"atoms": "Si1–O7", "group": "OH", "length_ang": 1.65, "bond_order": 0.76, "charge": -0.9, "hydrogen_bonds_accepted": 1}, {"atoms": "Si1–H10", "group": "H", "length_ang": 1.481, "bond_order": 0.93, "charge": -0.17}, {"atoms": "Si1–H11", "group": "H", "length_ang": 1.486, "bond_order": 0.91, "charge": -0.18}, {"atoms": "Si1–H12", "group": "H", "length_ang": 1.485, "bond_order": 0.91, "charge": -0.19}]}], "barrier": {"at_25_C_kJ_per_mol": {"ωB97M-V": 120.1, "PBE0-D3(BJ)": 115.3, "r²SCAN-D4": 113.6, "LC-ωPBE-D3(BJ)": 130.4, "CCSD(T)": 136.1, "ωB97M-V in C-PCM": 128.2}, "range_over_the_methods_kJ_per_mol": 22.5, "that_range_as_percent_of_ωB97M-V's_barrier": 19, "by_ωB97M-V_it_runs": "from the separate reactants to saddle 2", "its_parts_by_ωB97M-V_kJ_per_mol": {"energy_in_a_vacuum": 118.8, "the_continuum": -46.1, "zero_point_energy": 3.5, "thermal_enthalpy": -2.6, "minus_T_times_entropy": 46.4}, "the_same_rise_by_the_structures'_B3LYP-D4_kJ_per_mol": 131.8}, "rates": [{"celsius": 25, "barrier_by_ωB97M-V_kJ_per_mol": 120.1, "log10_of_the_rate_per_second_in_pure_water": {"ωB97M-V": -8.2, "PBE0-D3(BJ)": -7.4, "r²SCAN-D4": -7.1, "LC-ωPBE-D3(BJ)": -10.1, "CCSD(T)": -11.0, "ωB97M-V in C-PCM": -9.7}}, {"celsius": 80, "barrier_by_ωB97M-V_kJ_per_mol": 129.0, "log10_of_the_rate_per_second_in_pure_water": {"ωB97M-V": -6.2, "PBE0-D3(BJ)": -5.5, "r²SCAN-D4": -5.3, "LC-ωPBE-D3(BJ)": -7.7, "CCSD(T)": -8.6, "ωB97M-V in C-PCM": -7.4}}, {"celsius": 160, "barrier_by_ωB97M-V_kJ_per_mol": 142.3, "log10_of_the_rate_per_second_in_pure_water": {"ωB97M-V": -4.2, "PBE0-D3(BJ)": -3.6, "r²SCAN-D4": -3.4, "LC-ωPBE-D3(BJ)": -5.4, "CCSD(T)": -6.1, "ωB97M-V in C-PCM": -5.2}}], "net_reaction": {"about": "That bond's reaction with the neutral reagent, between separate molecules in the continuum with no explicit water, each at 1 mol/L but for water, which is pure. Against eight measured equilibria, ωB97M-V's net reactions are 28 kJ/mol (109%) too favourable for the four in which HF replaces a borate's OH, and 6 (47%) off on average for the rest.", "smiles": "O + [SiH3][SiH3] >> O[SiH3] + [SiH4]", "free_energy_at_25_C_kJ_per_mol": {"ωB97M-V": -83.8, "PBE0-D3(BJ)": -62.8, "r²SCAN-D4": -75.6, "LC-ωPBE-D3(BJ)": -70.0, "CCSD(T)": -78.4, "ωB97M-V in C-PCM": -87.9}, "energy_without_thermal_terms_by_ωB97M-V_kJ_per_mol": -70.2}, "other_saddles_or_held_points": {"about": "These are the structures' own B3LYP-D4 energies, with no thermal terms, above the reactants' complex. None is on the paths above.", "list": [{"between": ["the products' complex", "intermediate 1"], "is_a_saddle": true, "energy_kJ_per_mol": 114.3, "changing_bonds_ang": ["Si–Si 2.86", "Si–H 2.63"]}]}, "starts_in_the_search": 8964, "series": ["Si–SiH₃, with H or SiH₃ on the centre, in which what changes is the number of SiH₃ groups on the centre", "Si–SiH₃, with H or OH on the centre, in which what changes is the number of OH groups on the centre", "Si–SiH₃, with H or F on the centre, in which what changes is the number of F groups on the centre", "MH₃–M′H₃, in which what changes is the elements M and M′", "Si–SiH₃, with H or NH₂ on the centre, in which what changes is the number of NH₂ groups on the centre", "SiH₃–SiH₃ with each etchant"], "structures_ang": {"the separate cluster": ["Si 0.959 0.636 -0.232", "Si -0.959 -0.636 0.233", "H 0.786 1.385 -1.506", "H 1.211 1.614 0.860", "H 2.148 -0.247 -0.360", "H -1.225 -1.594 -0.873", "H -0.777 -1.407 1.492", "H -2.143 0.249 0.387"], "the reactants' complex": ["Si 0.916 2.483 -0.072", "Si -1.336 3.113 0.129", "O 1.780 -2.317 -0.201", "O -1.829 -0.643 0.188", "O -0.865 -3.185 -0.234", "O -0.591 -0.080 2.520", "O 1.746 -0.654 -2.426", "O 1.971 -0.890 2.093", "O -0.920 -0.045 -2.338", "H 1.074 1.012 -0.018", "H 1.707 3.086 1.034", "H 1.466 2.977 -1.362", "H -2.138 2.577 -1.002", "H -1.445 4.597 0.113", "H -1.917 2.617 1.404", "H 1.815 -1.731 -0.994", "H 1.930 -1.418 1.250", "H -2.779 -0.508 0.324", "H -1.249 -0.183 -1.418", "H -1.096 -3.748 0.520", "H -1.306 -2.319 -0.053", "H -1.392 -0.367 1.039", "H -0.571 0.855 2.773", "H 0.863 -2.679 -0.205", "H 1.882 -1.164 -3.238", "H 0.359 -0.344 2.405", "H 2.291 -1.510 2.765", "H 0.788 -0.402 -2.439", "H -1.155 0.870 -2.556"], "saddle 1": ["Si 0.853 2.376 0.123", "Si -1.396 3.025 -0.028", "O 1.506 -2.562 -0.051", "O -1.744 -0.656 0.426", "O -0.938 -3.206 0.459", "O 0.111 0.751 1.473", "O 1.310 -1.262 -2.272", "O 2.007 -0.901 1.752", "O -1.268 -0.466 -2.234", "H 1.303 1.173 -0.622", "H 1.620 2.772 1.334", "H 1.417 3.436 -0.837", "H -2.056 2.327 -1.171", "H -1.522 4.486 -0.304", "H -2.212 2.740 1.184", "H 1.759 -1.859 0.700", "H 0.555 -2.876 0.161", "H -1.030 -0.067 0.889", "H -1.503 -0.494 -1.270", "H -1.050 -3.603 1.336", "H -1.332 -2.292 0.522", "H -2.606 -0.370 0.761", "H -0.165 1.122 2.323", "H 1.451 -2.051 -0.938", "H 1.855 -0.462 -2.197", "H 1.246 -0.188 1.672", "H 2.839 -0.429 1.594", "H 0.371 -0.927 -2.295", "H -1.381 0.463 -2.488"], "intermediate 1": ["Si 0.612 2.323 0.590", "Si -1.595 3.034 0.198", "O 1.615 -2.513 -0.164", "O -1.681 -0.672 0.238", "O -0.837 -3.218 0.137", "O 0.037 0.736 1.608", "O 1.554 -1.106 -2.306", "O 1.980 -0.981 1.816", "O -0.959 -0.128 -2.336", "H 1.246 1.320 -0.316", "H 1.316 2.793 1.824", "H 1.117 3.543 -0.264", "H -1.908 2.903 -1.259", "H -1.735 4.488 0.511", "H -2.699 2.338 0.924", "H 1.612 -1.958 -1.030", "H 1.807 -1.869 0.633", "H -2.579 -0.438 0.514", "H -1.281 -0.277 -1.411", "H -1.004 -3.681 0.972", "H -1.248 -2.316 0.241", "H -1.052 -0.123 0.816", "H -0.328 0.969 2.477", "H 0.656 -2.854 -0.031", "H 1.659 -1.654 -3.099", "H 1.240 -0.284 1.774", "H 2.813 -0.486 1.771", "H 0.637 -0.720 -2.365", "H -0.994 0.832 -2.463"], "saddle 2": ["Si -0.117 0.605 -1.564", "Si 1.283 3.250 -1.020", "O -2.281 0.499 1.842", "O 0.264 1.586 1.776", "O 0.183 -2.710 1.047", "O 1.462 -0.829 2.245", "O 0.950 -2.930 -1.412", "O -2.069 -1.773 0.377", "O -0.807 -0.917 -2.021", "H -1.281 1.381 -1.094", "H 0.495 1.118 -2.810", "H 0.801 0.090 -0.539", "H 1.684 4.383 -0.078", "H 0.561 4.088 -2.064", "H 2.615 3.091 -1.737", "H -2.903 1.142 1.470", "H -1.401 0.944 1.808", "H 0.518 1.999 0.904", "H 0.432 2.273 2.440", "H -0.773 -2.337 0.850", "H 0.576 -2.858 0.116", "H 2.383 -0.769 1.946", "H 1.069 0.063 2.063", "H 0.299 -2.283 -1.782", "H 0.722 -3.786 -1.806", "H -1.810 -1.493 -0.529", "H -2.203 -0.930 0.887", "H 0.714 -1.956 1.502", "H -1.364 -0.938 -2.816"], "intermediate 2": ["Si 0.146 1.587 -3.067", "Si 2.757 1.631 0.208", "O 0.015 -1.731 -1.021", "O -2.394 -2.343 0.036", "O -0.232 -0.866 3.116", "O -2.314 -0.410 1.718", "O -1.791 1.629 0.257", "O 1.558 -1.683 1.286", "O 0.174 0.953 -1.529", "H -1.158 1.220 -3.664", "H 0.281 3.065 -3.029", "H 1.247 1.027 -3.889", "H 2.682 2.659 1.328", "H 3.333 0.483 1.040", "H 4.066 2.084 -0.420", "H 0.373 -2.221 -1.776", "H -1.546 -2.177 -0.454", "H -2.401 -1.192 1.055", "H -3.101 -2.246 -0.620", "H 0.458 -1.195 2.473", "H -0.353 -1.580 3.762", "H -2.097 0.425 1.157", "H -1.489 -0.607 2.310", "H -1.439 2.375 0.766", "H -1.078 1.393 -0.388", "H 2.172 -0.940 1.135", "H 1.043 -1.751 0.447", "H 1.036 1.184 -0.959", "H 0.051 -0.775 -1.277"], "saddle 3": ["Si 0.081 1.546 -3.054", "Si 2.670 1.748 0.182", "O 0.142 -1.697 -0.992", "O -2.302 -2.376 -0.072", "O -0.322 -0.982 3.160", "O -2.326 -0.486 1.662", "O -1.754 1.592 0.286", "O 1.580 -1.623 1.374", "O 0.182 0.962 -1.507", "H -1.152 2.357 -3.214", "H 1.264 2.395 -3.347", "H 0.038 0.422 -4.024", "H 2.588 2.916 1.147", "H 3.176 0.689 1.157", "H 3.992 2.075 -0.488", "H 0.547 -2.171 -1.734", "H -1.433 -2.186 -0.515", "H -2.374 -1.249 0.975", "H -2.978 -2.271 -0.759", "H 0.411 -1.247 2.535", "H -0.465 -1.747 3.739", "H -2.087 0.367 1.135", "H -1.532 -0.696 2.290", "H -1.389 2.312 0.823", "H -1.044 1.370 -0.373", "H 2.154 -0.843 1.269", "H 1.104 -1.696 0.512", "H 1.081 1.257 -0.919", "H 0.149 -0.736 -1.245"], "the products' complex": ["Si -2.193 1.954 -1.580", "Si 1.709 1.447 -2.516", "O -0.679 -2.486 2.741", "O 0.947 -2.369 0.530", "O 2.359 -0.126 1.240", "O 0.072 1.421 1.349", "O -1.185 0.862 -0.862", "O -1.387 0.102 3.265", "O -0.657 -1.705 -1.539", "H -2.638 1.348 -2.856", "H -3.377 2.236 -0.728", "H -1.496 3.237 -1.851", "H 0.549 1.456 -3.439", "H 1.512 2.453 -1.446", "H 2.935 1.789 -3.281", "H 1.433 -3.182 0.322", "H -0.107 -2.493 1.933", "H -1.444 -3.036 2.513", "H 0.389 -2.170 -0.271", "H 2.952 0.127 0.516", "H 1.932 -0.965 0.939", "H 0.926 0.926 1.312", "H -0.439 0.986 2.076", "H 1.874 0.100 -1.923", "H -0.703 1.093 -0.002", "H -1.104 0.288 4.173", "H -1.146 -0.847 3.109", "H -0.861 -0.756 -1.343", "H -0.175 -1.690 -2.380"]}, "run_times": ["search by a learned potential (OrbMol-v2) plus a model of solvation (29 atoms): 939 s on 32 vCPUs (AMD EPYC).", "convergence of saddles, with the descents to their ends, by B3LYP-D4 in C-PCM water, in PySCF, 5 runs (29 atoms): 455 to 1,409 s each on 8 vCPUs (AMD EPYC, Intel Xeon).", "relaxation of the lowest candidates by B3LYP-D4 in C-PCM water, in PySCF, 5 runs (29 atoms): 61 to 418 s each on 8 vCPUs (AMD EPYC).", "vibrations by B3LYP-D4 in C-PCM water, in PySCF, 8 runs (21 to 29 atoms): 243 to 992 s each on 16 vCPUs (AMD EPYC, Intel Xeon).", "def2-TZVPD single points in PySCF, in four functionals in SMD water, and in ωB97M-V also in C-PCM and a vacuum, 13 runs (3 to 29 atoms): 18 to 1,177 s each on 4 vCPUs (AMD EPYC, Intel Xeon).", "search by a learned potential (OrbMol-v2) plus a model of solvation, 4 runs (3 to 8 atoms): 10 to 21 s each on 4 vCPUs (AMD EPYC).", "relaxation of the lowest candidates by B3LYP-D4 in C-PCM water, in PySCF, 5 runs (3 to 21 atoms): 15 to 242 s each on 4 vCPUs (AMD EPYC).", "vibrations by B3LYP-D4 in C-PCM water, in PySCF, 4 runs (3 to 8 atoms): 7 to 44 s each on 4 vCPUs (AMD EPYC).", "search by a learned potential (OrbMol-v2) plus a model of solvation (21 atoms): 900 s on 16 vCPUs (AMD EPYC)."]}